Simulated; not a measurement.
{"formula": "MgNiPuO6", "space_group": "C2/c", "property": "band gap", "method": {"name": "HSE06, without phonons or spin–orbit coupling", "program": "dft", "known_error": "We have no test on such magnets, and in our tests on four magnetic dioxides of actinides HSE06 missed the measured gap by 0.3 eV on average."}, "notes": ["The least direct gap is taken within one spin.", "HSE06's band edges were sought on its k-mesh, at points where the ground state's bands lie at or near their edges, and where its own levels pointed to a narrower gap. So a place that symmetry doesn't fix is usually taken from those bands, and is only rough.", "Spin–orbit coupling, which is left out, splits a partly filled f shell, and may change this gap markedly.", "Coordinates of k are in the reciprocal axes of the conventional cell.", "The remaining notes are on the crystal's structure and ground state.", "A partly filled 5f shell has several states in r²SCAN, and a calculation can end in one that is up to 0.1 eV per atom above the lowest, with another gap and another ranking of the magnetic orders. An order of the 5f electrons can distort a crystal far more here than it really does: in our tests it strained a cubic one by 3.5%.", "r²SCAN puts the filled 5f levels of plutonium too high and the empty ones too low, so the real gap may be much wider than r²SCAN's, as it was by 1.5 to 2 eV in our tests of three dioxides.", "r²SCAN+U can choose the wrong magnetic order, or give one to a crystal that really has none."], "caution": "The crystal's structure or ground state is in some doubt; see the notes after the results.", "values": {"band_gap_eV": 2.3, "gap_type": "indirect", "valence_top_at": "near k = (0.45, 0.02, −0.44)", "conduction_bottom_at": "Γ", "least_direct_gap_eV": 2.4, "least_direct_gap_at": "near k = (0.37, 0, 0.39)", "band_gap_with_spin_orbit_eV": null, "sizes_of_the_largest_moments_within_atomic_spheres_μB": {"Pu": 1.3, "Ni": 0.87, "O": 0.19}}, "structure": {"cell": {"a": 5.197, "b": 8.556, "c": 9.147, "beta": 91.81}, "sites": [["Mg", "4a", 0, 0, 0], ["Ni", "4e", 0, 0.326, 0.25], ["Pu", "4e", 0, 0.6652, 0.25], ["O", "8f", 0.1478, 0.4898, 0.3681], ["O", "8f", 0.1621, 0.1709, 0.3637], ["O", "8f", 0.1621, 0.1739, 0.871]], "relaxed_in": "r²SCAN+U (U = 2.4 eV on Ni)", "starting_structure": "a calculated one from the Alexandria database"}, "ground_state": {"method": "r²SCAN+U", "program": "dft", "energy_above_hull_meV_per_atom": 90, "band_gap_eV": 0.77, "band_gap_with_spin_orbit_eV": 0.75, "magnetic_order": "ferrimagnetic"}, "notes_on_the_results": {"notes": ["Both edges belong to the spin of the positive moments.", "HSE06 with spin–orbit coupling isn't set up here for magnets. The change that the coupling makes in r²SCAN+U would leave a gap of 2.28 eV, but what it does to this partly filled shell there needn't hold in HSE06.", "The remaining notes are on the crystal's structure and ground state.", "The crystal's relaxation began in space group P-31c with 18 atoms in the primitive cell, and didn't keep that symmetry.", "The ground state's moments on plutonium are the spins alone, without the orbital moments that spin–orbit coupling brings. The real moments on plutonium, and their order, may be quite different, or they may vanish."]}, "run_times": {"this_property": ["HSE06 single point with band energies, 2 runs (18 atoms, 32 k-points, bands at 7 k-points, spin-polarised): 2.4 to 4.5 min each on 16 vCPUs.", "PBEsol+U single point, 2 runs (18 atoms, 18 k-points, spin-polarised): 25 to 26 s each on 4 vCPUs (Intel Xeon).", "PBEsol+U search for the lowest filling of the orbitals (18 atoms, 18 k-points, spin-polarised, light settings): 79 s on 4 vCPUs (Intel Xeon).", "Together these used 2.0 vCPU-hours."]}}